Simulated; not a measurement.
{"formula": "Sr2YGaTe5", "space_group": "Cmc2_1", "property": "surface energy and band edges", "of": {"face": "(0 1 0)", "termination": "YTe, with Te at 0.38 Å beneath it as cut"}, "method": {"name": "r²SCAN+rVV10 on a slab, with HSE06 for the band edges that are marked so", "program": "dft", "known_error": "In our tests on ten faces, ionisation energies were on average 0.4 eV off in HSE06 and 0.8 in r²SCAN, and up to 1.1 and 1.7 too low (MgO), and seven faces' affinities 0.3 and 0.4 eV off on average, and up to 0.9 and 1.2; the surface energy is untested."}, "notes": ["The band edges are the crystal's own, and leave out the face's states in the gap.", "The cut breaks 6.7 Sr–Te (3.46 to 3.78 Å) and 3.3 Y–Te (3.00 Å) bonds per nm², for the two new faces together.", "The slab is bare and stoichiometric. A learned potential (PET-OMat) chose its cut and starting positions, from which r²SCAN+rVV10 relaxed it, with its middle held. A reconstruction may have been missed.", "The remaining notes are on the crystal's structure and ground state.", "Without spin–orbit coupling, a narrow gap in r²SCAN+rVV10 of a compound of Sb, Te, Hg or Tl can be too wide as well as too narrow.", "With spin–orbit coupling a gap in r²SCAN+rVV10 is usually too narrow, so it needn't be nearer the real one than the gap without."], "structure": {"cell": {"a": 4.355, "b": 19.865, "c": 13.715}, "sites": [["Sr", "4a", 0, 0.1194, 0], ["Sr", "4a", 0, 0.1249, 0.3582], ["Y", "4a", 0, 0.2048, 0.6582], ["Ga", "4a", 0, 0.4404, 0.2521], ["Te", "4a", 0, 0.0438, 0.6399], ["Te", "4a", 0, 0.2937, 0.0055], ["Te", "4a", 0, 0.3134, 0.319], ["Te", "4a", 0, 0.3555, 0.6774], ["Te", "4a", 0, 0.4981, 0.9167]], "relaxed_in": "r²SCAN+rVV10", "starting_structure": "a calculated one from the Alexandria database", "slab": {"atoms": 54, "thickness_A": 29.8, "surface_cell": {"a": 4.35, "b": 13.72, "gamma": 90.0}}}, "values": {"surface_energy_J_per_m2": 0.51, "ionisation_energy_eV": 5.2, "electron_affinity_eV": 4.34, "ionisation_energy_hse06_eV": 5.38, "electron_affinity_hse06_eV": 4.14, "gap_at_face_eV": 0.59, "filled_surface_states_above_valence_top_eV": 0.27, "tensile_surface_stress_averaged_over_directions_N_per_m": 0.5, "outer_atoms_move_out_from_slab_middle_A": {"Y": -0.29, "Te": 0.11}}, "ground_state": {"method": "r²SCAN+rVV10", "program": "dft", "energy_above_hull_meV_per_atom": 9, "magnetic_order": "none"}, "notes_on_the_results": {"notes": ["The values leave out spin–orbit coupling, which takes the crystal's gap from 0.86 to 0.62 eV, and can move both band edges.", "Another cut of this face gives 0.46 J/m²."]}, "run_times": {"this_property": ["The learned potential PET-OMat, first guess at the structure, which DFT may not use (18 atoms): 12 s on 4 vCPUs (AMD EPYC).", "The learned potential PET-OMat, screening and relaxations of candidate slabs, 4 runs (at most 128 atoms): from 56 s (1 face) to 8.2 min (15 faces) on 16 vCPUs (AMD EPYC), summing to 14 min.", "r²SCAN+rVV10 relaxation in a fixed cell, 8 runs (cell with vacuum): from 42 s (36 atoms, 12 k-points, 4 steps) to 17 min (144 atoms, 4 k-points, 8 steps) on 16 vCPUs, summing to 49 min.", "r²SCAN+rVV10 single point, 25 runs: from 16 s (36 atoms, 8 k-points, cell with vacuum) to 8.5 min (144 atoms, 6 k-points, cell with vacuum) on 16 vCPUs, summing to 57 min.", "r²SCAN+rVV10 single point (108 atoms, 28 k-points, cell with vacuum): 22 min on 32 vCPUs (Intel Xeon).", "r²SCAN+rVV10 single point with band energies, 5 runs: from 14 s (18 atoms, 60 k-points, bands at 1 k-point) to 18 min (144 atoms, 6 k-points, bands at 9 k-points, cell with vacuum) on 16 vCPUs, summing to 40 min.", "r²SCAN+rVV10 single point with band energies (18 atoms, 24 k-points, bands at 1 k-point): 29 s on 4 vCPUs (Intel Xeon).", "HSE06 single point with band energies (18 atoms, 24 k-points, bands at 2 k-points): 77 s on 32 vCPUs (Intel Xeon).", "HSE06 single point, 2 runs (36 atoms, 8 k-points, cell with vacuum): 2.6 to 3.1 min each on 16 vCPUs (AMD EPYC).", "Together these used 57 vCPU-hours.", "These runs were for 8 cuts of its faces together."]}}